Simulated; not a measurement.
{"formula": "MgS", "space_group": "Fm-3m", "property": "the elastic constants, and the bulk, shear and Young's moduli", "method": {"name": "small strains, starting from the crystal as relaxed in RPBE", "program": "our DFT code", "run_in": "RPBE", "as_run": ["Our DFT code strained the relaxed crystal, in RPBE."], "in_general": "The cell is strained slightly along each independent direction, its atoms are relaxed, and the elastic constants are read from the stresses, in the ground state's own method and magnetic order. The moduli are Hill's means for a dense polycrystal at 0 K. They say how a perfect crystal gives at first, and nothing of when it yields or breaks. Our DFT code, VASP or ABINIT gives the forces and stresses, and our own scripts fit the constants to them. Outside our DFT code they also relax the atoms, and they correct VASP's stress for its cutoff."}, "notes": ["Our DFT code strained the relaxed crystal, in RPBE."], "values": {"bulk_modulus_in_GPa": 69, "shear_modulus_in_GPa": 49, "Young's_modulus_in_GPa": 118}, "structure": {"cell": {"a": 5.281}, "sites": [["Mg", "4a", 0, 0, 0], ["S", "4b", 0.5, 0.5, 0.5]], "relaxed_in": "RPBE", "starting_structure": "a measured one from the Crystallography Open Database"}, "notes_on_the_results": {"notes": ["Elastic constants in GPa (atoms relaxed under strains of about 1%): C₁₁ = 127, C₁₂ = 40.5, C₄₄ = 52.5.", "A polycrystal, by Hill's mean: bulk modulus 69.4 GPa, shear modulus 48.6 GPa, Young's modulus 118 GPa, Poisson's ratio 0.22."]}, "run_times": {"this_calculation": ["Our DFT code, RPBE relaxation in a fixed cell for the elastic constants, 2 runs (2 atoms, 8×8×8 k-mesh, 1 step): 1 to 3 s each on 4 vCPUs."]}}